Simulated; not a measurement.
{"formula": "LuCmV2O8", "space_group": "I-4m2", "property": "electric field gradients and quadrupole couplings", "method": {"name": "r²SCAN", "program": "dft", "known_error": "In our tests on 74 crystals, none a known magnet or with a U, 83 quadrupole couplings lay typically 10% from the measured ones, but small ones can be far off, and in four salts with nearly degenerate d orbitals Fe's Mössbauer splittings were mostly 1.6 to 3 times too large."}, "notes": ["The gradients are for atoms at rest. Vzz is the tensor's principal value of largest size. A coupling is the size of eQVzz/h, for the isotope's tabulated quadrupole moment Q (Stone, IAEA, INDC(NDS)-0833, 2021). A site's number counts its element's sites in the structure's order.", "Spin–orbit coupling is left out, which can move the gradients at and beside Lu and Cm. In our tests it moved some heavy elements' by next to nothing, and Bi's in Bi₂Se₃ by over half.", "The gradients are those of the magnetic state, whose order, uneven filling of the orbitals or slight distortion can give a site a gradient or an asymmetry that the structure's symmetry forbids. Where it makes a site's atoms differ, the largest is given. An NQR line leaves out the hyperfine field of that order, which would split it.", "The remaining notes are on the crystal's structure and ground state.", "Nearly all the compounds of Cm from which the hull is built are copies of like elements' compounds, so a missing competing phase is likelier than usual.", "The gap in r²SCAN is typically 20 to 30% too narrow, by our tests.", "With spin–orbit coupling a gap in r²SCAN is usually too narrow, so it needn't be nearer the real one than the gap without.", "r²SCAN can choose the wrong magnetic order, or give one to a crystal that really has none."], "caution": "Some of these results are doubtful; see the notes after them.", "values": {"sites": {"Lu": {"Vzz_1e21_V_per_m2": 6.28, "asymmetry": 0.0, "isotope": "175Lu", "quadrupole_coupling_size_MHz": 530, "highest_NQR_line_MHz": 114}, "Cm": {"Vzz_1e21_V_per_m2": null}, "V1": {"Vzz_1e21_V_per_m2": -5.38, "asymmetry": 0.0, "Vzz_axis": "along c", "isotope": "51V", "quadrupole_coupling_size_MHz": 6.77, "highest_NQR_line_MHz": 1.45}, "V2": {"Vzz_1e21_V_per_m2": -2.17, "asymmetry": 0.0, "Vzz_axis": "along c", "isotope": "51V", "quadrupole_coupling_size_MHz": 2.72, "highest_NQR_line_MHz": 0.583}, "O1": {"Vzz_1e21_V_per_m2": 2.0, "asymmetry": 0.73, "isotope": "17O", "quadrupole_coupling_size_MHz": 1.24, "highest_NQR_line_MHz": 0.343}, "O2": {"Vzz_1e21_V_per_m2": 2.15, "asymmetry": 0.8, "isotope": "17O", "quadrupole_coupling_size_MHz": 1.33, "highest_NQR_line_MHz": 0.364}}}, "structure": {"cell": {"a": 7.163, "c": 6.307}, "sites": [["Lu", "2a", 0, 0, 0], ["Cm", "2c", 0, 0.5, 0.25], ["V", "2b", 0, 0, 0.5], ["V", "2d", 0, 0.5, 0.75], ["O", "8i", 0.1798, 0, 0.6773], ["O", "8i", 0.312, 0, 0.0822]], "relaxed_in": "r²SCAN", "starting_structure": "a guess, made by putting other elements into another crystal's structure, with its cell estimated from like compounds, by learned potentials and a fit to DFT's volumes"}, "ground_state": {"method": "r²SCAN", "program": "dft", "energy_above_hull_meV_per_atom": 12, "magnetic_order": "ferromagnetic", "kind_of_order_is_decided_in_this_method": false}, "notes_on_the_results": {"notes": ["In 10²¹ V/m², Vzz comes out as +22.4 (asymmetry 0.00) at Cm. That isn't given as a value, since the f shell may be partly filled, and this calculation can't be relied on for which of its orbitals are filled.", "By Löwdin's projections, V1's d orbitals hold 3.27 electrons, and dxy + dx²−y² − (dxz + dyz)/2 − dz² is −0.02, with z along the axis of Vzz; V2's d orbitals hold 3.27 electrons, and dxy + dx²−y² − (dxz + dyz)/2 − dz² is 0.00, with z along the axis of Vzz. These counts move charge from anions to cations, so they compare only between sites with like neighbours, and to about 0.03 electron. A positive imbalance makes Vzz more positive, but uneven p orbitals, which aren't counted, often outweigh it.", "Where the asymmetry is near 1, Vzz's sign and axis say little.", "The remaining notes are on the crystal's structure and ground state.", "The magnetic order is undecided, since the lowest states are too close to rank with confidence.", "The gap depends on the order: in r²SCAN and on the same k-points, another state, with opposed spins and no net moment, has a gap that is 0.11 eV wider."]}, "run_times": {"this_property": ["r²SCAN single point with electric field gradients (12 atoms, 256 k-points, spin-polarised): 1.7 min on 4 vCPUs (Intel Xeon).", "r²SCAN single point (12 atoms, 256 k-points, spin-polarised): 1.9 min on 4 vCPUs (Intel Xeon).", "Together these used 14 vCPU-minutes."]}}